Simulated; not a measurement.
{"step": "H2O* + O* → 2 OH*", "face": "tetragonal MoSi₂(112)", "about": "Part of a network of reactions for the thermal atomic layer deposition of MoSi2 on itself. The slab was cut from the crystal at rev-vdW-DF2's lattice (a = 3.215, c = 7.867 Å), and is 8.3 Å thick, with its lowest 57% of atoms held and Si outermost. In rev-vdW-DF2 it had the lowest surface energy of 19 endings of 9 low-index faces that aren't polar, each in its smallest cell, at chemical potentials midway between those of the film's equilibria with its two neighbouring solids. In rev-vdW-DF2's tests of this slab with Cl, CO and an adatom, a finer k-mesh than the energies' moved an energy of adsorption by up to 0.02 eV (1.8%), a wider cell (where the site was the same) by 0.03 eV (2.3%), and more held layers by 0.09 eV (7.4%), where the percentages are of those energies' mean size. Its outer atoms shift off their symmetric places, in patterns that lie within 0.02 eV a cell of one another. The film is taken to be this form of the crystal, though it may grow in another, or be amorphous.", "method": "Plane-wave PAW DFT in our DFT code. rev-vdW-DF2 made the structures and vibrations, from starts that learned potentials proposed, and r²SCAN+rVV10, optB88-vdW and RPBE are single points on those structures. optB88-vdW is close kin to rev-vdW-DF2, so their agreement shows little, and RPBE has no dispersion, so it binds large fragments too weakly. A star marks what is adsorbed. Each fragment is alone in its cell on a clean face, where a film that grows is crowded and rough. Energies are electronic, with no zero-point energy unless they say so. The slab is Mo24Si60, with its lowest 48 atoms held, in a cell of 1.24 nm² by 25 Å, with a dipole correction. Its k-mesh is 2×2 shifted for structures and 3×3 for energies, which are extrapolated from a Gaussian smearing of 0.2 eV. Each energy had a search for lower electronic states. rev-vdW-DF2's also tested for a magnet, and the other methods have spin only where it found one. Wavenumbers are with the slab held still, so by the reduced mass the stretch of a bond to one of its atoms is too low, by up to about half where that atom is much the lighter. Reactants and products are each at their lowest found, and apart, from runs that aren't among those timed here. Atoms count as bonded within 1.22 times the sum of their covalent radii plus 0.1 Å, and hollows of different stacking aren't told apart.", "search": "The learned potential PET-MAD began 18 scans and 40 guesses with the bonds half made, and refined the lowest, which it also tried at 24 other places. Another learned potential climbed from 32 copies of the lowest tops. DFT tried 2 of the lowest paths, and a lower one may exist. Moves between sites and conformers are taken to be faster than the step. One calculator jumped between all these structures, which is the likely cause of any warning on its trajectory's energy.", "known_errors": ["Against 15 barriers of small molecules on Ru, Rh, Ir and NiAl, derived from measurements (three are those of functionals that match molecular beams, one of them RPBE), the mean absolute error was 0.41 eV (46% of the mean size) in rev-vdW-DF2, 0.50 (55%) in r²SCAN+rVV10, 0.35 (39%) in optB88-vdW and 0.16 (18%) in RPBE. On average rev-vdW-DF2 put the 7 from the gas 0.56 eV (77%) too low, the 5 splittings on the surface 0.29 eV (31%) too low and the 3 recombinations 0.28 eV (22%) too high. In rev-vdW-DF2, 29 differences between them of over 0.2 eV (0.87 on average) were 58% off, and 86% had the right sign. So rev-vdW-DF2 missed our pass mark (0.2 eV and 25%, with differences under 50% off and 85% right in sign). RPBE met it. Trends between faces are barely tested. No measured case had a halogen, a precursor or a large ligand, or was on Mo or a silicide.", "A random 162 steps were searched again on PET-MAD alone, about three times as hard and from another seed. In rev-vdW-DF2 its top was over 0.1 eV lower (about 14% of a typical barrier) in 24, and that much higher in 11. Only 10 of the lower ones were converged saddles that lead to the products, and those were at most 0.5 eV lower.", "As a test of the program alone, VASP made r²SCAN+rVV10 single points on the same structures for 1099 steps of smaller fragments without spin. Its barriers differed from our DFT code's by a mean 0.004 eV (0.6% of their mean size), and by at most 0.03."], "outcome": "The top is a saddle that was converged on DFT's forces, with a negative curvature along its mode. DFT relaxations from its two sides gave the structures before and after it. Those could stop at 0.05 eV/Å, so either may be a shelf and no true minimum.", "top_above_the_reactants_eV": {"rev-vdW-DF2": -0.28, "r²SCAN+rVV10": -0.31, "optB88-vdW": -0.25, "RPBE": -0.19, "range": "0.12 eV, 47% of their mean size (0.06 eV without RPBE)"}, "reaction_energy_eV": {"rev-vdW-DF2": -1.35, "r²SCAN+rVV10": -1.49, "optB88-vdW": -1.36, "RPBE": -1.58, "range": "0.23 eV, 16% of their mean size (0.14 eV without RPBE)", "signs": "agree"}, "rates": {"about": "By transition-state theory, at kT/h over the highest in free energy of the top and the two sides, with no tunnelling, diffusion or count of equivalent paths. Where two fragments meet, a constant is per site, and is to be multiplied by both coverages. The adsorbate's atoms vibrate harmonically on a rigid slab, with imaginary modes and those under 50 cm⁻¹ raised to that, which understates the entropy of what is loosely bound.", "°C": [200, 300, 400], "forward": "In every method its free energy only falls, so it's at the theory's ceiling of kT/h, about 1e13 per s.", "backward": {"rev-vdW-DF2_zero_point_change_to_the_top_eV": -0.07, "rev-vdW-DF2_prefactor_over_the_top_at_300_°C_per_s": "5.6e+11", "log10_rate_constant_per_s": {"rev-vdW-DF2": [-1.4, 1.2, 3.0], "r²SCAN+rVV10": [-3.0, -0.1, 1.9], "optB88-vdW": [-1.6, 1.0, 2.9], "RPBE": [-3.9, -0.9, 1.3], "range": [2.5, 2.1, 1.7], "range_without_RPBE": [1.6, 1.3, 1.1]}}}, "in_rev-vdW-DF2": {"apart": {"H2O*": "O to 1 Si", "O*": "O to 1 Mo and 2 Si", "OH*": "O to 1 Si"}, "along_the_path": {"before": {"eV_against_the_top_on_the_structures_mesh": -0.02, "parting_O1–H2_Å": 1.05, "forming_H2–O4_Å": 1.53, "bonded": "O to 1 Si; O to 2 Si"}, "top": {"eV_against_the_top_on_the_structures_mesh": 0.0, "parting_O1–H2_Å": 1.16, "forming_H2–O4_Å": 1.31, "bonded": "O to 1 Si; O to 2 Si"}, "after": {"eV_against_the_top_on_the_structures_mesh": -0.27, "parting_O1–H2_Å": 2.11, "forming_H2–O4_Å": 0.99, "bonded": "O to 1 Si; O to 2 Si"}}, "at_the_top": {"bonds_to_the_slab_Å": {"O1–Si(s)": [1.86], "O4–Si(s)": [1.77, 1.81]}, "own_bonds_Å": {"O1–H2": 1.16, "O1–H3": 0.98}, "bader_charge_e": -1.67, "bader_charges_e": {"O1": -1.3, "H2": 0.62, "H3": 0.57, "O4": -1.57}, "work_function_eV": {"clean": 4.58, "with_it": 4.24}, "largest_move_of_a_slab_atom_Å": 0.34, "wavenumbers_cm-1": "476i 135 207 292 447 487 571 833 892 1215 1593 3583", "structure_Å": "O1 0.00 0.00 1.71; H2 -0.89 0.70 1.45; H3 0.73 0.56 2.04; O4 -1.96 1.21 0.90; Si(s) 0.50 -0.62 0.02; Si(s) -2.44 0.09 -0.37; Si(s) -2.73 2.61 0.05"}}, "notes": ["In rev-vdW-DF2, r²SCAN+rVV10, optB88-vdW, RPBE the top lies below the reactants or the products, so the barrier is only the rise to the higher of those."], "notes_on_the_results": {"doubts": ["The minimum just before the top, with the reactants side by side, lies 0.27 eV below them apart, so the barrier from there is that much higher."]}, "run_times": ["a search for a fragment's poses with the learned potential PET-MAD (87 atoms): 228 s on 16 vCPUs (AMD EPYC).", "a search for a step's saddles with the learned potential PET-MAD (88 atoms): 910 s on 16 vCPUs (AMD EPYC).", "rev-vdW-DF2 search for a saddle and its ends in our DFT code, with the learned potential PET-MAD choosing the steps (88 atoms): 489 s on 16 vCPUs (AMD EPYC).", "rev-vdW-DF2 relaxation of a slab in our DFT code (84 atoms): 23 s on 16 vCPUs (AMD EPYC).", "rev-vdW-DF2 single point on a slab in our DFT code, with a search for lower electronic states, 3 runs (84 to 88 atoms): 16 to 248 s each on 16 vCPUs (AMD EPYC).", "r²SCAN+rVV10 single point on a slab in our DFT code, with a search for lower electronic states, 2 runs (84 to 88 atoms): 92 to 181 s each on 16 vCPUs (AMD EPYC).", "optB88-vdW single point on a slab in our DFT code, with a search for lower electronic states, 2 runs (84 to 88 atoms): 29 to 50 s each on 16 vCPUs (AMD EPYC).", "RPBE single point on a slab in our DFT code, with a search for lower electronic states, 2 runs (84 to 88 atoms): 41 to 47 s each on 16 vCPUs (AMD EPYC).", "searches for saddles and their ends with a learned potential, and not DFT (88 atoms): 31 s on one shared H100.", "rev-vdW-DF2 force constants of an adsorbate by finite differences in our DFT code (88 atoms): 311 s on 16 vCPUs (AMD EPYC)."]}